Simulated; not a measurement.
{"formula": "NaTi3Bi5", "space_group": "P6/mmm", "property": "plasma frequency and Fermi velocity", "method": {"name": "r²SCAN+rVV10", "program": "The DFT code and BoltzTraP2 26.3.1", "known_error": "In our tests on 28 metals, its plasma frequencies missed the measured ones by 13% in the median and were mostly too high, most of all in the magnets Fe and FeSn, at 1.7 and 2.6 times the measured."}, "notes": ["BoltzTraP2 interpolated the bands from 448 irreducible k-points. The sums over the Fermi surface are at 300 K, without spin–orbit coupling. The plasma frequency is Drude's, unscreened. All electrons are taken to have one mean free path λ, which isn't calculated. Correlations that make electrons heavier are left out."], "values": {"plasma_frequency_eV": 3.75, "rms_fermi_velocity_1e5_m_per_s": 5.99, "resistivity_times_mean_free_path_1e-16_ohm_m2": 22.0, "lowest_plasma_frequency_eV": 1.46, "highest_plasma_frequency_eV": 4.48, "resistivity_times_mean_free_path_along_best_axis_1e-16_ohm_m2": 15.6, "resistivity_times_mean_free_path_along_worst_axis_1e-16_ohm_m2": 134}, "structure": {"cell": {"a": 5.726, "c": 9.001}, "sites": [["Na", "1a", 0, 0, 0], ["Ti", "3g", 0.5, 0, 0.5], ["Bi", "1b", 0, 0, 0.5], ["Bi", "4h", "1/3", "2/3", 0.2253]], "relaxed_in": "r²SCAN+rVV10", "starting_structure": "a calculated one from the Open Quantum Materials Database"}, "ground_state": {"method": "r²SCAN+rVV10", "program": "dft", "energy_above_hull_meV_per_atom": 42, "magnetic_order": "none"}, "notes_on_the_results": {"notes": ["The plasma frequency is 4.48 eV in the ab plane and 1.46 along c, with a root mean square of 3.75. On their own k-mesh, these sums have 0.43 states per eV and atom at the Fermi level.", "The resistivity times λ is 15.6 × 10⁻¹⁶ Ω m² in the ab plane and 134 along c, with a harmonic mean of 22.0.", "The remaining notes are on the crystal's structure and ground state.", "Spin–orbit coupling takes the ground state's density of states at the Fermi level from 0.46 to 0.57 per eV per atom."]}, "run_times": {"this_property": ["r²SCAN+rVV10 single point with band energies (9 atoms, 245 k-points, bands at 30 k-points): 8 s on 4 vCPUs (AMD EPYC).", "r²SCAN+rVV10 single point with band energies, 6 runs (9 atoms, 245 k-points): from 11 s (bands at 180 k-points) to 25 s (bands at 320 k-points) on 16 vCPUs (Intel Xeon), summing to 1.9 min.", "BoltzTraP2, band interpolation and Boltzmann transport, 4 runs (9 atoms, 6 bands): from 3 s (30 irreducible k-points) to 5 s (448 irreducible k-points) on 4 vCPUs (Intel Xeon), summing to 15 s.", "Together these used 32 vCPU-minutes."]}}